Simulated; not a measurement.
{"formula": "ZrFe4Pd", "space_group": "F-43m", "property": "relaxed structure and formation energy", "method": {"name": "r²SCAN", "program": "dft", "known_error": "On magnetic metals in our tests, it missed measured formation enthalpies by 0.08 eV per atom and volumes by 2% on average. Its competing phases and elements may have used any of our builds. Put on one zero, their energies agreed within 0.13 meV per atom in nine of ten, but about one magnetic run in fifty ended in another state."}, "notes": ["A learned potential took the relaxation's first steps, and DFT finished it. No distortion of lower symmetry was looked for, except any that an order of spins or orbitals brings, so the crystal may be unstable against one.", "The hull is built from a list of measured and predicted phases of these elements, in the same method. Most of those were relaxed by a learned potential and then loosely by DFT, which in a few left the potential's cell as it was.", "In our tests the cohesive energies of 22 transition metals missed by 0.4 eV per atom on average, and a compound carries its elements' errors in proportion.", "The states at the Fermi level are averaged over about 0.1 eV.", "The formation energy is relative to ω-Zr (lower in r²SCAN than its usual form), ferromagnetic bcc Fe and fcc Pd (ferromagnetic in r²SCAN, unlike the real metal; the moments lower that metal by about 10 meV per Pd atom).", "Our list of phases has no other structure of this formula, so none was compared.", "r²SCAN puts the magnetic metals Cr, Fe and Co too low in energy beside many of their compounds, so one that has been made can seem unstable, most of all where that element is among its competing phases. In our tests, the formation energies of CoSb, Co₂P, Zr₂Co, HfCo₂, FeGe, FeSi and Cr₃Si lay about 0.1 to 0.2 eV per atom above measured ones, but those of Pt's alloys with Cr or Fe (CrPt₃, FePt, FePt₃ and Fe₃Pt) lay about as far below.", "r²SCAN can give a metal moments that are too large, or that the real one lacks, and can choose the wrong order."], "structure": {"cell": {"a": 6.932}, "sites": [["Zr", "4a", 0, 0, 0], ["Fe", "16e", 0.625, 0.625, 0.625], ["Pd", "4c", 0.25, 0.25, 0.25]], "relaxed_in": "r²SCAN", "before_relaxation": {"source": "a calculated one from the Alexandria database", "space_group": "F-43m", "cell": {"a": 6.916}, "sites": [["Zr", "4a", 0, 0, 0], ["Fe", "16e", 0.6255, 0.6255, 0.6255], ["Pd", "4c", 0.25, 0.25, 0.25]]}}, "values": {"formation_energy_eV_per_atom": -0.162, "energy_above_hull_meV_per_atom": 102, "cohesive_energy_eV_per_atom": 4.9, "band_gap_eV": 0.0, "states_at_fermi_level_per_eV_per_atom": 0.87, "unenhanced_sommerfeld_coefficient_mJ_per_K2_per_mol_of_atoms": 2.05, "density_g_per_cm3": 8.4, "volume_Å3_per_atom": 13.88, "magnetic_order": "ferrimagnetic", "kind_of_order_is_decided_in_this_method": true, "net_moment_μB_per_formula_unit": 9.61, "dimensions_of_bonding": 3, "is_polar": false, "nearest_neighbours_Å": {"Fe–Fe": 2.45, "Fe–Pd": 2.87, "Zr–Fe": 2.87}, "neighbours": {"Zr": "12 Fe at 2.87 Å and 4 Pd at 3.00 Å", "Fe": "6 Fe at 2.45 Å, 3 Pd at 2.87 Å and 3 Zr at 2.87 Å [icosahedron]", "Pd": "12 Fe at 2.87 Å and 4 Zr at 3.00 Å"}, "lowest_mixture_of_other_formulas": [{"formula": "ZrFe5", "space_group": "F-43m", "share_of_atoms": 0.667, "formation_energy_eV_per_atom": -0.113, "structure_is_by_analogy": true}, {"formula": "ZrPd3", "space_group": "P6_3/mmc", "share_of_atoms": 0.222, "formation_energy_eV_per_atom": -0.847, "structure_is_from": "the Materials Project"}, {"formula": "Fe", "share_of_atoms": 0.111}], "energy_above_that_mixture_meV_per_atom": 102}, "run_times": {"relaxation_and_ground_state": ["The learned potential PET-OMat, first guess at the structure, which DFT may not use (6 atoms): 7 s on 4 vCPUs (AMD EPYC).", "r²SCAN single point, 2 runs (6 atoms, spin-polarised): 13 s (5×5×5 k-mesh) and 18 s (8×8×8 k-mesh, light settings) on 4 vCPUs (Intel Xeon).", "r²SCAN relaxation (6 atoms, 8×8×8 k-mesh, spin-polarised, 5 steps): 17 s on 4 vCPUs (Intel Xeon).", "r²SCAN relaxation, 2 runs (12 atoms, spin-polarised): 13 s (256 k-points, 6 steps) and 30 s (216 k-points, 7 steps) on 16 vCPUs (AMD EPYC).", "r²SCAN single point, 9 runs: from 6 s (6 atoms, 8×8×8 k-mesh, light settings) to 40 s (12 atoms, 256 k-points, spin-polarised, light settings) on 4 vCPUs, summing to 3.4 min.", "r²SCAN single point (12 atoms, 500 k-points, spin-polarised): 18 s on 16 vCPUs (AMD EPYC).", "r²SCAN single point with band energies (6 atoms, 1,024 k-points, bands at 108 k-points, spin-polarised): 26 s on 4 vCPUs (Intel Xeon).", "Together these used 35 vCPU-minutes."]}}